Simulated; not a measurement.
{"film": "Rh", "face": "Rh(111)", "precursor": "Rh(C2H4)2Cp", "co_reactants": ["N2H4"], "abbreviations": {"CpH": "cyclopentadiene, C5H6", "Cp": "cyclopentadienyl, C5H5"}, "about": "A calculated cycle of thermal atomic layer deposition (ALD), in growth on one face of the film itself, so it says nothing of nucleation on another material. Its values are calculated, and use a measurement only where they say so. The precursor and the process may never have been tried, and volatility wasn't calculated. * marks an adsorbed species, (g) a gas and (s) a solid. Formulas show which atoms are joined, and no multiple bonds.", "caveat": "In rev-vdW-DF2's tests of this slab with Cl, CO and an adatom, a finer k-mesh than the energies' moved an energy of adsorption by up to 0.01 eV (0.6%), a wider cell (where the site was the same) by 0.04 eV (2.1%), and more held layers by 0.06 eV (3.0%), where the percentages are of those energies' mean size. The clean slab has no moment in rev-vdW-DF2, but r²SCAN+rVV10 has a magnetic state that is 3 meV an atom lower, which isn't used.", "series": ["Thermal ALD on Rh(111) with N2H4, in which the metal's precursor changes", "Thermal ALD on Rh(111) from Rh(C2H4)2Cp, in which the co-reactant changes", "Thermal ALD from Rh(C2H4)2Cp and N2H4, in which the film or its face changes"], "conditions": "Rh(C2H4)2Cp at 10 Pa for 2 s, then N2H4 at 100 Pa for 10 s, each followed by 5 s in vacuum.", "method": {"slab": "The slab was cut from the crystal at rev-vdW-DF2's lattice (a = 3.811 Å), and is 6.6 Å thick, with its lowest 50% of atoms held.", "dft": "Plane-wave PAW DFT in our DFT code. Each adsorbed fragment and each step was calculated alone on a slab about 11 to 14 Å wide. Learned potentials proposed poses and paths, and rev-vdW-DF2 gave the structures and the adsorbates' harmonic vibrations. r²SCAN+rVV10, optB88-vdW and RPBE are single points on those. optB88-vdW is close kin to rev-vdW-DF2, so their agreement shows little. RPBE has no dispersion, and can leave a molecule unbound on those structures, which acts as a false barrier to its landing, so its kinetics means little for bulky precursors.", "network": "The steps were listed by rule: the loss of each ligand, the scissions of small fragments, chosen transfers of H and of ligands, and the ways to volatile products. A step outside that list may be faster. A metal complex or silane that any of our cycles doses is taken only in the pose in which it lands, even where a step makes it on the face. Some have a form that is lower by 0.2 to about 2 eV, so such a step can be far too slow. A larger ligand breaks down only by the one or two routes that a rough search with the learned potential PET-MAD found easiest, and takes H in one order. That choice matters: for one Ru precursor, adding other cycles' carbon fragments cut the growth 7 to 600 times, and the precursor's own deposition thousands of times.", "rates": "Harmonic transition-state theory, on the adsorbates' own modes less a saddle's lowest, with those under 50 cm⁻¹ raised to that, and ideal gases with their full entropy. There's no tunnelling, and equivalent paths count once. Diffusion and a molecule's landing in its adsorbed state are assumed to have no barrier. An atom joins or leaves a solid, with no barrier, as a bare adatom. On a flat face a lone one usually lies well above the solid, so the last ligand may leave more easily at a real step or island. A metal atom can also do so with one of the face's O, as at a kink, and in a further run with one halogen. Either can give etching, which may or may not be real. Where DFT's layers of a compound film's own elements, or of Al or Zn, gather into islands, atoms also pass straight between those and the solids, which can speed etching as well as growth, though a step's values are a lone adatom's. Other atoms first have to leave theirs.", "simulation": "Our own mean-field rate equations, with 15 sites a nm² and nothing fitted to measurements, ran from the clean face for up to 100 cycles. Residues can go on building up for thousands, so even a growth that isn't marked as still changing may later fall, or stop. By-products never return, one with a metal, Si or B but no C or H leaves no faster than its vapour pressure in that functional allows (where it isn't also a reactant, and the calculated solids and 100 Pa of O2 can make it up; RPBE's is often many powers of ten above the others', and can give false etching), and the face keeps its structure. In a cycle, residues stay on top and block the face, and a solid that their chemical potentials favour is only noted. The precursor was also run by itself, on the steps that all its cycles on this face share, and once more with its metal's carbides, nitrides, oxides and phosphides free to grow and one atomic layer of the film within reach. Any carbon of its own can also become graphite, with no barrier, in a third such run, and in no other. In those three its own O, and its N except on a nitride, are crowded as its other fragments are. No other solid has a surface of its own, so the model can miss the growth of an oxide that ends a real window. The cycles ended sooner only where they repeated exactly, or were very slow to integrate. Any others are marked as still changing if their deposit varied by over 5% plus 0.005 atoms a nm² in the last 30, unless they swing. A swing's mean can depend on the time steps. Bare foreign adatoms that are under 1e-20 a site name no solid, unless the face also holds islands of them, or bare carbon chains.", "crowding": "A fragment's binding weakens as in DFT's layers of it, or of one with the same two or more atoms other than H, and steeply beyond the densest, which a small cell can make too sharp for a large ligand. Any other, and NH3, is raised by the layer's spreading pressure times its van der Waals footprint, and if it's volatile by at most its binding. Any attraction in DFT's layers is left out, unless single atoms gather into islands. A gas with a calculated vapour pressure counts as volatile above 1e-4 Pa, a sharp switch that can itself start or stop the growth. Only this cycle's own layers lend their curves, so another cycle on this face may crowd the same fragment differently. A molecule that may lie on top of the layer takes almost no room, so one that evaporates slowly can pile up past a layer. A metal complex's saddle is raised as its reactants are, and any other by the mean of its two sides. There are no hydrogen bonds between unlike species, so NH3 and H2O are hindered too much. In 5678 of our rev-vdW-DF2 calculations of a fragment or a saddle in a layer of another, made after this rule was chosen, the mean rise was 0.52 eV, and 0.80 eV by this rule, whose mean error was 0.50 eV (77% of the rises' mean size). 40% of those layers were of O, CO, Cl or F, and 75% on pure metals. A full layer can jam, since a step's products need their whole size in it, which can give a false lack of growth. Growth can be very sensitive to those sizes: making one residue 7% smaller cut one cycle's a hundredfold, and giving fragments that differ only in H their own sizes, in place of one, moved some onsets by over 200 K, in several functionals alike. The model also assumes that H crowds only H, that bare metal atoms crowd only each other, that a co-reactant's own O, N, halogen, Si, B, Al or Zn species crowd only each other (but for O beside a halide or oxide precursor), and that all the rest crowd each other. In DFT's layers those groups do crowd each other. The assumption stands in for a real layer's defects and for reactions on top of it, so the groups' amounts can add up to more than a real face holds. One further run has a single group. Where a layer was calculated in two cells, and its lone fragment binds more strongly in the wider one than in the narrower, that gain is left out, as is any smaller repulsion."}, "checks_against_measurements": ["This model missed our pass mark against published processes (70% of each outcome right, and temperatures within 50 K, better than guessing their median and 75% in order). So did an earlier version, whose cases guided its changes. It ran at its own doses, on flat faces, and is fitted to no case, but wasn't built blind to any. Growth counted, self-limited or not, at any temperature that the paper tried, unless one foreign solid stayed favoured. The figures are rev-vdW-DF2's. Its new cases are too few for a pass. Of 6 processes that grew the metal, it grew it in 3, but all of those are just old cases with one more dose. In 6 that grew an oxide or a nitride, it grew no metal, but nothing else either. For 7 precursors, its temperatures of decomposition were a mean 219 K from the published ones (42% of the absolute temperature; +162 K with its sign), or 120 K (23%; +40 K) if their carbon can become graphite, against 85 K for guessing their median. Many of the published ones are only upper bounds, and one is disputed. On the old cases, which are no test of the changes, it grew the metal in 19 of the 24 that did (RPBE in 4, and rev-vdW-DF2 in 2 if every adsorbate crowds every other), and wrongly in 3 of the 11 that didn't. It was off by 78 K (16%; +58 K) in 18 lowest reported temperatures of growth, against 47 K for guessing, and by 267 K (50%; +255 K) in 8 of decomposition, or 126 K (24%; +37 K) with graphite, against 86 K. Temperatures outside 50 to 650 °C count as those ends, and without graphite 9 of the 15 precursors didn't decompose below 650 °C. Most of the processes that grew the metal burn the ligands of Ru, Rh or Ir, and none confirms the model's growth from a chloride, or of a silicide or an aluminide.", "Against the tabulated enthalpies of 26 whole reactions of 12 precursors (halides, carbonyls and RuO₄), for each molecule of precursor, the mean absolute error was 1.57 eV (47% of the mean size) in rev-vdW-DF2, 1.59 (47%) in r²SCAN+rVV10, 1.94 (57%) in optB88-vdW and 1.76 (52%) in RPBE. Every one was too far uphill in every method, so the methods' spread doesn't show this error. VASP repeated three of them in all but RPBE, and was a further 0.05 to 0.36 eV uphill (2% to 13% of the error). In rev-vdW-DF2, 93 differences between them of over 0.3 eV (5.1 on average) were 15% off, and 95% had the right sign. So rev-vdW-DF2 missed our pass mark (0.5 eV and 15%). For 3 that burn two precursors' ligands, the mean absolute error was 5.53 eV (8.9% of the mean size) in rev-vdW-DF2, 4.46 (7.1%) in r²SCAN+rVV10, 5.67 (9.1%) in optB88-vdW and 4.88 (7.8%) in RPBE. So rev-vdW-DF2 missed our pass mark (the same).", "Against 15 barriers of small molecules on Ru, Rh, Ir and NiAl, derived from measurements (three are those of functionals that match molecular beams, one of them RPBE), the mean absolute error was 0.41 eV (46% of the mean size) in rev-vdW-DF2, 0.50 (55%) in r²SCAN+rVV10, 0.35 (39%) in optB88-vdW and 0.16 (18%) in RPBE. On average rev-vdW-DF2 put the 7 from the gas 0.56 eV (77%) too low, the 5 splittings on the surface 0.29 eV (31%) too low and the 3 recombinations 0.28 eV (22%) too high. In rev-vdW-DF2, 29 differences between them of over 0.2 eV (0.87 on average) were 58% off, and 86% had the right sign. So rev-vdW-DF2 missed our pass mark (0.2 eV and 25%, with differences under 50% off and 85% right in sign). RPBE met it. Trends between faces are barely tested. No measured case had a halogen, a precursor or a large ligand, or was on Mo or a silicide.", "Against 9 binding energies of H, O and small molecules on Ru, Rh and Ir, derived from measurements, the mean absolute error was 0.33 eV (29% of the mean size) in rev-vdW-DF2, 0.49 (43%) in r²SCAN+rVV10, 0.33 (29%) in optB88-vdW and 0.29 (25%) in RPBE. In rev-vdW-DF2, all of them were too strong. RPBE's error is mostly that of NH₃ and two alkanes, which it binds too weakly or not at all. In rev-vdW-DF2, 7 differences between them of over 0.2 eV (0.61 on average) were 25% off, and 100% had the right sign. So rev-vdW-DF2 missed our pass mark (0.2 eV and 25%, with differences under 50% off and 85% right in sign). Trends between faces are barely tested. No measured case had a halogen, a precursor or a large ligand, or was on Mo or a compound."], "this_network": {"fragments": 63, "steps": {"with a saddle": 86, "with an estimated top": 3}, "layers": 14}, "how_steps_are_given": "Each functional's list is the reaction energy and the barrier (electronic, in eV), and log10 of the rate constant per second at 200, 300 and 400 °C. All are for the bare face, and count from reactants that lie apart, so crowding changes them. A rate is the constant times each reactant's coverage, and a landing's is for one site at its dose's pressure. The bonds and the prefactor are rev-vdW-DF2's, and the prefactor goes with the electronic barrier at 300 °C. The lists of fastest steps rank only scissions, chosen transfers and desorption, and not additions or most other reverse steps, which may be faster.", "cycle": {"simulation": "rev-vdW-DF2's at 375 °C", "outcome": "self-limited growth", "its last cycle's balance for each Rh atom, to two figures, without traces but with side reactions, which an endless supply of gas can make huge": "Rh(C2H4)2Cp(g) + 480 N2H4(g) → Rh(s) + 0.97 C2H4(g) + 130 NHNH(g) + 7.1 HCN(g) + 830 H2(g) + 350 N2(g) + 0.28 NH3(g)", "route": "One closed route along that cycle's net flows, for one unit of Rh. Others run beside it, so its net reaction needn't be the balance.", "net": {"reaction": "Rh(C2H4)2Cp(g) + 9/2 N2H4(g) → Rh(s) + 9 HCN(g) + 11 H2(g)", "electronic energy, and free energy at 200, 300 and 400 °C with each gas at 1 bar, in eV": {"rev-vdW-DF2": [9.96, -2.53, -4.52, -6.55], "r²SCAN+rVV10": [11.53, -0.96, -2.96, -4.98], "optB88-vdW": [9.04, -3.45, -5.45, -7.48], "RPBE": [8.39, -4.1, -6.1, -8.12]}, "agreement": "The functionals agree on the sign at 300 °C, where they differ by up to 3.14 eV, or 66% of its mean size.", "by_other_methods": {"about": "Enthalpy at 298 K, partly from measurement. The gases and the solid's free atoms are in each method, in Gaussians, with rev-vdW-DF2's vibrations. The atoms condense by their elements' measured enthalpies of sublimation (CRC Handbook, 2000), and a compound forms from its elements in rev-vdW-DF2. It has no spin–orbit coupling, whose lowering of a heavy atom would put deposition further downhill. No rate or simulation uses it. Against the tabulated enthalpies of 12 reductions of gaseous halides and oxides by H₂, the mean absolute error was 0.46 eV (20% of the mean size) in ωB97M-V, 0.55 (23%) in ωB97M(2) and 0.35 (15%) in CCSD(T). So ωB97M-V missed our pass mark (0.5 eV and 15%). On the 26 reactions by which the slabs' methods were checked, the mean absolute error was 0.72 eV (21% of the mean size) in ωB97M-V, 0.85 (25%) in ωB97M(2) and 0.32 (9.4%) in CCSD(T). On the 3 that burn ligands, the mean absolute error was 1.68 eV (2.7% of the mean size) in ωB97M-V, 1.68 (2.7%) in ωB97M(2) and 0.32 (2.1%) in CCSD(T) (on the 1 that gave a value). No scored case had Rh or Ir.", "enthalpy_at_25_°C_eV": {"CCSD(T)": 5.43, "ωB97M-V": 6.4, "ωB97M(2)": 6.13}}}, "doses": [{"dose": "Rh(C2H4)2Cp", "sum": "Rh(C2H4)2Cp(g) → Rh(s) + CCHCHCHC* + CCHCHC* + 4 H2(g)", "steps": [{"step": "Rh(C2H4)2Cp(g) → Rh(C2H4)2(Cp)*", "rev-vdW-DF2": [-1.41, 0.0, 3.7, 3.7, 3.7], "r²SCAN+rVV10": [-1.77, 0.0, 3.7, 3.7, 3.7], "optB88-vdW": [-1.38, 0.0, 3.7, 3.7, 3.7], "RPBE": [0.27, 0.27, -3.8, -3.2, -2.7]}, {"step": "Rh(C2H4)2(Cp)* → Rh(C2H4)2* + (Cp)*", "note": "Its top isn't a converged saddle, but is held where a learned potential's was.", "rev-vdW-DF2": [-1.89, 0.54, 8.0, 8.9, 9.6], "r²SCAN+rVV10": [-2.1, 0.61, 7.2, 8.3, 9.0], "optB88-vdW": [-1.87, 0.51, 8.3, 9.2, 9.8], "RPBE": [-1.26, 0.46, 8.8, 9.6, 10.2], "log10_prefactor": 13.7}, {"step": "Rh(C2H4)2* → Rh(C2H4)* + C2H4*", "rev-vdW-DF2": [-0.11, 0.09, 11.3, 11.4, 11.5], "r²SCAN+rVV10": [-0.08, 0.11, 11.2, 11.4, 11.5], "optB88-vdW": [-0.11, 0.11, 11.2, 11.3, 11.4], "RPBE": [-0.23, 0.16, 10.7, 10.9, 11.1], "bonds_at_the_saddle": "Rh–C 2.60 Å", "log10_prefactor": 12.3}, {"step": "(Cp)* → CHCHCHCHCH*", "rev-vdW-DF2": [0.36, 1.14, 1.6, 3.6, 5.0], "r²SCAN+rVV10": [0.31, 1.17, 1.3, 3.3, 4.8], "optB88-vdW": [0.44, 1.2, 0.9, 3.0, 4.5], "RPBE": [0.47, 1.23, 0.6, 2.8, 4.3], "bonds_at_the_saddle": "C–C 1.99 Å", "log10_prefactor": 13.6}, {"step": "CHCHCHCHCH* → CHCHCHCHC* + H*", "rev-vdW-DF2": [-0.25, 0.33, 10.6, 11.1, 11.4], "r²SCAN+rVV10": [-0.31, 0.31, 10.8, 11.2, 11.5], "optB88-vdW": [-0.2, 0.38, 10.0, 10.6, 11.0], "RPBE": [-0.22, 0.37, 10.2, 10.7, 11.1], "bonds_at_the_saddle": "C–H 1.57 Å", "log10_prefactor": 13.9}, {"step": "CHCHCHCHC* → CCHCHCHC* + H*", "rev-vdW-DF2": [-0.23, 0.39, 10.6, 11.1, 11.6], "r²SCAN+rVV10": [-0.3, 0.35, 11.0, 11.5, 11.9], "optB88-vdW": [-0.21, 0.42, 10.2, 10.8, 11.3], "RPBE": [-0.27, 0.37, 10.8, 11.3, 11.7], "bonds_at_the_saddle": "C–H 1.50 Å", "log10_prefactor": 14.5}, {"step": "Rh(C2H4)* → Rh* + C2H4*", "rev-vdW-DF2": [0.35, 0.52, 6.8, 7.7, 8.4], "r²SCAN+rVV10": [0.32, 0.46, 7.4, 8.2, 8.8], "optB88-vdW": [0.35, 0.52, 6.7, 7.7, 8.3], "RPBE": [0.61, 0.83, 3.4, 4.9, 6.0], "bonds_at_the_saddle": "Rh–C 2.78 Å", "log10_prefactor": 12.3}, {"step": "C2H4* → CH2CH* + H*", "times": "2", "rev-vdW-DF2": [-0.07, 0.45, 9.0, 9.5, 9.9], "r²SCAN+rVV10": [-0.17, 0.44, 9.0, 9.6, 10.0], "optB88-vdW": [0.08, 0.56, 7.8, 8.6, 9.1], "RPBE": [0.13, 0.62, 7.2, 8.1, 8.7], "bonds_at_the_saddle": "C–H 1.61 Å", "log10_prefactor": 13.5}, {"step": "CH2CH* → C2H2* + H*", "times": "2", "rev-vdW-DF2": [-0.42, 0.22, 11.4, 11.7, 11.9], "r²SCAN+rVV10": [-0.46, 0.21, 11.4, 11.7, 11.9], "optB88-vdW": [-0.37, 0.27, 10.8, 11.2, 11.5], "RPBE": [-0.35, 0.28, 10.8, 11.1, 11.4], "bonds_at_the_saddle": "C–H 1.50 Å", "log10_prefactor": 13.6}, {"step": "C2H2* → 2 CH*", "rev-vdW-DF2": [-0.46, 0.68, 6.0, 7.1, 8.0], "r²SCAN+rVV10": [-0.57, 0.65, 6.3, 7.4, 8.2], "optB88-vdW": [-0.4, 0.73, 5.4, 6.7, 7.6], "RPBE": [-0.4, 0.72, 5.5, 6.8, 7.7], "bonds_at_the_saddle": "C–C 2.31 Å", "log10_prefactor": 13.1}, {"step": "C2H2* → CHC* + H*", "rev-vdW-DF2": [0.27, 0.97, 4.6, 6.2, 7.3], "r²SCAN+rVV10": [0.17, 0.93, 5.1, 6.6, 7.7], "optB88-vdW": [0.4, 1.09, 3.3, 5.1, 6.4], "RPBE": [0.39, 1.09, 3.3, 5.1, 6.4], "bonds_at_the_saddle": "C–H 1.61 Å", "log10_prefactor": 14.7}, {"step": "CHC* + CH* → CHCHC*", "rev-vdW-DF2": [0.07, 1.21, 0.1, 2.3, 3.9], "r²SCAN+rVV10": [0.16, 1.35, -1.4, 1.2, 2.9], "optB88-vdW": [0.0, 1.17, 0.5, 2.7, 4.2], "RPBE": [0.01, 1.19, 0.3, 2.5, 4.1], "bonds_at_the_saddle": "C–C 2.00 Å", "log10_prefactor": 13.0}, {"step": "CH* → C* + H*", "rev-vdW-DF2": [0.28, 1.03, 3.5, 5.2, 6.4], "r²SCAN+rVV10": [0.17, 0.98, 3.9, 5.6, 6.8], "optB88-vdW": [0.35, 1.09, 2.8, 4.6, 5.9], "RPBE": [0.37, 1.1, 2.7, 4.5, 5.9], "bonds_at_the_saddle": "C–H 1.61 Å", "log10_prefactor": 14.2}, {"step": "CHCHC* + C* → CCHCHC*", "rev-vdW-DF2": [-0.54, 0.99, 2.3, 4.2, 5.5], "r²SCAN+rVV10": [-0.39, 1.15, 0.7, 2.8, 4.3], "optB88-vdW": [-0.56, 1.0, 2.2, 4.1, 5.4], "RPBE": [-0.59, 0.99, 2.4, 4.2, 5.5], "bonds_at_the_saddle": "C–C 2.08 Å", "log10_prefactor": 12.9}, {"step": "2 H* → H2*, with no saddle by assumption", "times": "4", "note": "Many starts of H2* fell apart as they relaxed on the learned potential PET-MAD, so the simulation lets it split and rejoin with no saddle, beside any path that has one. DFT didn't test that.", "reaction_energy_eV": {"rev-vdW-DF2": 0.57, "r²SCAN+rVV10": 0.62, "optB88-vdW": 0.53, "RPBE": 0.53}}, {"step": "H2* → H2(g)", "times": "4", "rev-vdW-DF2": [0.47, 0.47, 9.4, 10.2, 10.7], "r²SCAN+rVV10": [0.65, 0.65, 7.4, 8.6, 9.3], "optB88-vdW": [0.39, 0.39, 10.3, 10.9, 11.3], "RPBE": [0.22, 0.22, 12.0, 12.3, 12.6], "log10_prefactor": 14.3}, {"step": "Rh* → Rh(s)", "reaction_energy_eV": {"rev-vdW-DF2": -1.55, "r²SCAN+rVV10": -1.62, "optB88-vdW": -1.47, "RPBE": -1.36}}]}, {"dose": "N2H4", "sum": "CCHCHCHC* + CCHCHC* + 9/2 N2H4(g) → 9 HCN(g) + 7 H2(g)", "steps": [{"step": "CCHCHCHC* → CHCHCHC* + C*", "rev-vdW-DF2": [0.58, 1.68, -4.7, -1.6, 0.5], "r²SCAN+rVV10": [0.44, 1.68, -4.7, -1.7, 0.5], "optB88-vdW": [0.71, 1.69, -4.8, -1.8, 0.4], "RPBE": [0.76, 1.72, -5.2, -2.0, 0.2], "bonds_at_the_saddle": "C–C 2.31 Å", "log10_prefactor": 13.1}, {"step": "CHCHCHC* → CCHCHC* + H*", "rev-vdW-DF2": [-0.25, 0.33, 10.8, 11.2, 11.5], "r²SCAN+rVV10": [-0.31, 0.3, 11.0, 11.4, 11.7], "optB88-vdW": [-0.21, 0.38, 10.2, 10.7, 11.1], "RPBE": [-0.23, 0.36, 10.4, 10.9, 11.3], "bonds_at_the_saddle": "C–H 1.57 Å", "log10_prefactor": 14.1}, {"step": "CCHCHC* → CHCHC* + C*", "times": "2", "rev-vdW-DF2": [0.54, 1.53, -2.7, 0.0, 2.0], "r²SCAN+rVV10": [0.39, 1.54, -2.8, 0.0, 1.9], "optB88-vdW": [0.56, 1.56, -3.1, -0.3, 1.7], "RPBE": [0.59, 1.58, -3.3, -0.4, 1.6], "bonds_at_the_saddle": "C–C 2.08 Å", "log10_prefactor": 13.5}, {"step": "N2H4(g) → N2H4*", "times": "9/2", "rev-vdW-DF2": [-1.56, 0.0, 5.2, 5.1, 5.1], "r²SCAN+rVV10": [-1.76, 0.0, 5.2, 5.1, 5.1], "optB88-vdW": [-1.52, 0.0, 5.2, 5.1, 5.1], "RPBE": [-0.6, 0.0, 5.2, 5.1, 5.1]}, {"step": "CHCHC* → CHC* + CH*", "times": "2", "rev-vdW-DF2": [-0.07, 1.14, 2.0, 4.1, 5.5], "r²SCAN+rVV10": [-0.16, 1.19, 1.5, 3.6, 5.1], "optB88-vdW": [0.0, 1.17, 1.7, 3.8, 5.2], "RPBE": [-0.01, 1.18, 1.6, 3.7, 5.2], "bonds_at_the_saddle": "C–C 2.00 Å", "log10_prefactor": 14.1}, {"step": "N2H4* → 2 NH2*", "times": "9/2", "rev-vdW-DF2": [-1.3, 0.39, 9.8, 10.4, 10.8], "r²SCAN+rVV10": [-1.44, 0.49, 8.8, 9.5, 10.1], "optB88-vdW": [-1.33, 0.33, 10.4, 10.9, 11.2], "RPBE": [-1.26, 0.33, 10.4, 10.9, 11.2], "bonds_at_the_saddle": "N–N 2.05 Å", "log10_prefactor": 13.8}, {"step": "CHC* → CH* + C*", "times": "2", "rev-vdW-DF2": [-0.45, 0.87, 3.6, 5.2, 6.3], "r²SCAN+rVV10": [-0.57, 0.85, 3.9, 5.4, 6.5], "optB88-vdW": [-0.45, 0.86, 3.7, 5.2, 6.3], "RPBE": [-0.42, 0.87, 3.6, 5.1, 6.3], "bonds_at_the_saddle": "C–C 2.29 Å", "log10_prefactor": 12.8}, {"step": "NH2* → NH* + H*", "times": "9", "rev-vdW-DF2": [-0.28, 0.91, 5.2, 6.6, 7.6], "r²SCAN+rVV10": [-0.34, 0.91, 5.1, 6.5, 7.6], "optB88-vdW": [-0.22, 0.98, 4.4, 6.0, 7.1], "RPBE": [-0.19, 1.01, 4.0, 5.7, 6.8], "bonds_at_the_saddle": "N–H 1.41 Å", "log10_prefactor": 14.6}, {"step": "CH* → C* + H*", "times": "4", "values": "as above"}, {"step": "NH* → H* + N*", "times": "9", "rev-vdW-DF2": [0.08, 1.17, 2.4, 4.3, 5.7], "r²SCAN+rVV10": [-0.01, 1.18, 2.2, 4.2, 5.6], "optB88-vdW": [0.15, 1.23, 1.8, 3.8, 5.3], "RPBE": [0.13, 1.2, 2.0, 4.0, 5.4], "bonds_at_the_saddle": "N–H 1.46 Å", "log10_prefactor": 14.6}, {"step": "C* + N* → CN*", "times": "9", "rev-vdW-DF2": [0.47, 1.88, -6.2, -2.8, -0.4], "r²SCAN+rVV10": [0.58, 2.05, -8.1, -4.3, -1.6], "optB88-vdW": [0.36, 1.87, -6.2, -2.8, -0.3], "RPBE": [0.3, 1.81, -5.5, -2.2, 0.2], "bonds_at_the_saddle": "C–N 1.84 Å", "log10_prefactor": 13.7}, {"step": "CN* + H* → HCN*", "times": "9", "rev-vdW-DF2": [-0.02, 0.82, 4.6, 6.1, 7.2], "r²SCAN+rVV10": [0.11, 0.87, 4.0, 5.6, 6.8], "optB88-vdW": [-0.05, 0.84, 4.4, 5.9, 7.0], "RPBE": [-0.04, 0.81, 4.6, 6.1, 7.2], "bonds_at_the_saddle": "C–H 1.44 Å", "log10_prefactor": 13.3}, {"step": "HCN* → HCN(g)", "times": "9", "rev-vdW-DF2": [1.53, 1.53, 0.9, 3.6, 5.5], "r²SCAN+rVV10": [1.79, 1.79, -1.9, 1.4, 3.6], "optB88-vdW": [1.42, 1.42, 2.1, 4.7, 6.4], "RPBE": [0.79, 0.79, 8.8, 10.2, 11.1], "log10_prefactor": 17.1}, {"step": "2 H* → H2*", "times": "7", "rev-vdW-DF2": [0.57, 0.59, 7.6, 8.9, 9.8], "r²SCAN+rVV10": [0.62, 0.63, 7.1, 8.5, 9.4], "optB88-vdW": [0.53, 0.57, 8.1, 9.3, 10.1], "RPBE": [0.53, 0.55, 8.1, 9.3, 10.1], "bonds_at_the_saddle": "H–H 1.17 Å", "log10_prefactor": 14.1}, {"step": "H2* → H2(g)", "times": "7", "values": "as above"}]}]}, "competing_reactions": {"fastest_steps_of_each_reactant_and_ligand": {"Rh(C2H4)2(Cp)*": [{"step": "Rh(C2H4)2(Cp)* → Rh(C2H4)2* + (Cp)*", "values": "as above"}, {"step": "Rh(C2H4)2(Cp)* → Rh(cyclo[CCHCHCHCH])(C2H4)2* + H*", "rev-vdW-DF2": [-1.73, 0.59, 7.9, 8.8, 9.4], "r²SCAN+rVV10": [-1.95, 0.61, 7.6, 8.6, 9.3], "optB88-vdW": [-1.64, 0.6, 7.7, 8.7, 9.3], "RPBE": [-0.91, 0.58, 8.0, 8.9, 9.5], "bonds_at_the_saddle": "C–H 1.56 Å", "log10_prefactor": 13.9}, {"step": "Rh(C2H4)2(Cp)* + H* → Rh(C2H4)2* + CpH*", "note": "Its top isn't a converged saddle, but is held where a learned potential's was.", "rev-vdW-DF2": [-1.26, 0.9, 3.9, 5.5, 6.7], "r²SCAN+rVV10": [-1.38, 1.0, 2.8, 4.6, 5.9], "optB88-vdW": [-1.32, 0.87, 4.2, 5.8, 6.9], "RPBE": [-0.73, 0.64, 6.6, 7.8, 8.6], "log10_prefactor": 13.5}, {"step": "Rh(C2H4)2(Cp)* → Rh(C2H4)2Cp(g)", "rev-vdW-DF2": [1.41, 1.41, 2.7, 5.2, 6.9], "r²SCAN+rVV10": [1.77, 1.77, -1.2, 2.0, 4.2], "optB88-vdW": [1.38, 1.38, 3.0, 5.5, 7.2], "RPBE": [-0.27, 0.0, 13.0, 13.1, 13.1], "log10_prefactor": 17.6}], "N2H4*": [{"step": "N2H4* → 2 NH2*", "values": "as above"}, {"step": "N2H4* → NH2NH* + H*", "rev-vdW-DF2": [-0.4, 0.83, 5.9, 7.1, 8.0], "r²SCAN+rVV10": [-0.5, 0.88, 5.4, 6.7, 7.6], "optB88-vdW": [-0.35, 0.86, 5.7, 6.9, 7.8], "RPBE": [-0.28, 0.88, 5.5, 6.7, 7.6], "bonds_at_the_saddle": "N–H 1.57 Å", "log10_prefactor": 14.4}, {"step": "N2H4* → N2H4(g)", "rev-vdW-DF2": [1.56, 1.56, 1.1, 3.8, 5.7], "r²SCAN+rVV10": [1.76, 1.76, -1.0, 2.1, 4.2], "optB88-vdW": [1.52, 1.52, 1.6, 4.2, 6.0], "RPBE": [0.6, 0.6, 11.4, 12.3, 12.9], "log10_prefactor": 17.6}], "C2H4*": [{"step": "C2H4* → CH2CH* + H*", "values": "as above"}, {"step": "C2H4* → C2H4(g)", "rev-vdW-DF2": [1.26, 1.26, 3.3, 5.4, 6.9], "r²SCAN+rVV10": [1.49, 1.49, 0.7, 3.3, 5.1], "optB88-vdW": [1.23, 1.23, 3.6, 5.7, 7.2], "RPBE": [0.51, 0.51, 11.2, 12.0, 12.5], "log10_prefactor": 16.5}, {"step": "C2H4* → 2 CH2*", "rev-vdW-DF2": [0.23, 1.23, 0.4, 2.6, 4.1], "r²SCAN+rVV10": [0.11, 1.25, 0.2, 2.4, 3.9], "optB88-vdW": [0.42, 1.32, -0.6, 1.7, 3.4], "RPBE": [0.47, 1.39, -1.3, 1.1, 2.8], "bonds_at_the_saddle": "C–C 1.97 Å", "log10_prefactor": 13.4}], "(Cp)*": [{"step": "(Cp)* → cyclo[CCHCHCHCH]* + H*", "rev-vdW-DF2": [0.69, 1.13, 2.8, 4.7, 6.0], "r²SCAN+rVV10": [0.66, 1.16, 2.6, 4.5, 5.9], "optB88-vdW": [0.74, 1.19, 2.3, 4.2, 5.6], "RPBE": [0.74, 1.19, 2.3, 4.2, 5.6], "bonds_at_the_saddle": "C–H 1.71 Å", "log10_prefactor": 14.7}, {"step": "(Cp)* → CHCHCHCHCH*", "values": "as above"}]}, "the_precursor_alone": {"about": "One dose and purge of the precursor on the clean face at 400 °C, in rev-vdW-DF2's simulation.", "gases_given_off_less_taken_up_per_nm2": {"H2(g)": 6.1, "C2H4(g)": 2.4, "Rh(C2H4)2Cp(g)": -2.3}, "left_on_each_nm2": {"CCHCHC*": 3.1, "CCHCHCHC*": 0.63, "C*": 0.25}, "one_of_its_routes": "Rh(C2H4)2Cp(g) → Rh(s) + CCHCHCHC* + 2 C2H4(g) + H2(g)", "steps": [{"step": "Rh(C2H4)2Cp(g) → Rh(C2H4)2(Cp)*", "values": "as above"}, {"step": "Rh(C2H4)2(Cp)* → Rh(cyclo[CCHCHCHCH])(C2H4)2* + H*", "values": "as above"}, {"step": "Rh(cyclo[CCHCHCHCH])(C2H4)2* → Rh(C2H4)2* + cyclo[CCHCHCHCH]*", "rev-vdW-DF2": [0.53, 0.53, 7.2, 8.2, 8.9], "r²SCAN+rVV10": [0.51, 0.61, 6.2, 7.4, 8.2], "optB88-vdW": [0.51, 0.51, 7.9, 8.8, 9.4], "RPBE": [0.4, 0.4, 8.7, 9.5, 10.0], "bonds_at_the_saddle": "Rh–C 2.85 Å", "log10_prefactor": 12.9}, {"step": "Rh(C2H4)2* → Rh(C2H4)* + C2H4*", "values": "as above"}, {"step": "cyclo[CCHCHCHCH]* → CHCHCHCHC*", "rev-vdW-DF2": [-0.57, 0.85, 4.3, 5.8, 6.9], "r²SCAN+rVV10": [-0.67, 0.87, 4.1, 5.6, 6.7], "optB88-vdW": [-0.51, 0.9, 3.8, 5.4, 6.5], "RPBE": [-0.5, 0.89, 3.9, 5.4, 6.6], "bonds_at_the_saddle": "C–C 1.98 Å", "log10_prefactor": 13.3}, {"step": "CHCHCHCHC* → CCHCHCHC* + H*", "values": "as above"}, {"step": "Rh(C2H4)* → Rh* + C2H4*", "values": "as above"}, {"step": "C2H4* → C2H4(g)", "times": "2", "values": "as above"}, {"step": "2 H* → H2*, with no saddle by assumption", "values": "as above"}, {"step": "H2* → H2(g)", "values": "as above"}, {"step": "Rh* → Rh(s)", "values": "as above"}]}, "by_thermodynamics": {"about": "Each reactant's most favourable overall reaction by itself or with the film, whatever its rate, among the calculated solids and this network's gases, by rev-vdW-DF2's free energy at 300 °C.", "Rh(C2H4)2Cp": {"reaction": "Rh(C2H4)2Cp(g) → Rh(s) + 23/4 C(s) + 13/4 CH4(g)", "electronic energy, and free energy at 200, 300 and 400 °C with each gas at 1 bar, in eV": {"rev-vdW-DF2": [-4.73, -6.01, -6.25, -6.48], "r²SCAN+rVV10": [-4.85, -6.12, -6.36, -6.59], "optB88-vdW": [-4.82, -6.1, -6.34, -6.57], "RPBE": [-3.99, -5.27, -5.51, -5.74]}, "agreement": "The functionals agree on the sign at 300 °C, where they differ by up to 0.85 eV, or 14% of its mean size."}, "N2H4": {"reaction": "N2H4(g) → 2 H2(g) + N2(g)", "electronic energy, and free energy at 200, 300 and 400 °C with each gas at 1 bar, in eV": {"rev-vdW-DF2": [-0.21, -1.88, -2.13, -2.38], "r²SCAN+rVV10": [-0.06, -1.73, -1.98, -2.23], "optB88-vdW": [-0.34, -2.0, -2.25, -2.51], "RPBE": [-0.4, -2.07, -2.32, -2.57]}, "agreement": "The functionals agree on the sign at 300 °C, where they differ by up to 0.34 eV, or 16% of its mean size."}}, "decomposition_in_the_gas": {"method": "Single points in Gaussian bases in our DFT code, on PBE0-D3(BJ) structures, for the single steps that a search with the learned potential OrbMol-v2 found likeliest. Saddles have transition-state theory's rates, and bonds that break without one a ceiling, from rejoining at every collision. The rates are for 10 Pa of the vapour in 100 Pa of N2, and are forward ones alone, so less is lost where the products rejoin. Surfaces, chains and routes of several steps aren't counted, and can be far faster. Against 5 measured rates of silanes' and aluminium alkyls' eliminations at high pressure, the rates were off by a mean factor of 18.1 in ωB97M-V, 19.8 in PBE0-D3(BJ) and 86.0 in r²SCAN-D4. As free-energy barriers, in ωB97M-V, 8 differences between them of over 0.2 eV (0.68 on average) were 29% off, and 100% had the right sign. So ωB97M-V missed our pass mark (tenfold, with differences under 50% off and 85% right in sign). No transition metal's rate was checked, nor the slowing at low pressure. These rates aren't in the simulation.", "Rh(C2H4)2Cp": {"fastest_at_400_°C": "Rh(C2H4)2Cp → Rh(C2H4)Cp + C2H4", "log10 of a ceiling on the calculated channels' forward rate per second at 200, 300 and 400 °C": {"ωB97M-V": [0.8, 3.8, 5.6], "PBE0-D3(BJ)": [-0.7, 2.6, 4.8], "r²SCAN-D4": [-1.7, 1.7, 4.1], "ωB97M(2)": [-1.8, 1.7, 4.1], "CCSD(T)": [-0.9, 2.4, 4.7]}}, "N2H4": {"fastest_at_400_°C": "N2H4 → 2 NH2", "doubts": ["The total lacks N2H4 → NHNH + H2, which has no rate but may be faster."], "log10 of a ceiling on the calculated channels' forward rate per second at 200, 300 and 400 °C": {"ωB97M-V": [-16.7, -11.6, -8.0], "PBE0-D3(BJ)": [-16.1, -11.1, -7.6], "r²SCAN-D4": [-13.5, -9.0, -5.9], "ωB97M(2)": [-16.8, -11.7, -8.1], "CCSD(T)": [-15.6, -10.7, -7.3]}}}}, "simulated_growth": {"about": "Simulated every 25 °C. Growth is the metal's atoms a nm² in the last cycle, and counts from 0.15. It's unlimited, as in chemical vapour deposition, if it's over 30 or if a dose of the precursor by itself still deposits over a quarter as much after 200 to 1,900 s of it, on the shared steps, which lack any traps or routes that this cycle's add. That deposit may then still be changing, by tenfold or more. What one reactant deposits otherwise is named at about that share, and etching is a net loss of the metal. Such rates assume an endless supply of gas. Self-limited growth needn't be saturated, since the cycle may clear the residues that stop a reactant by itself. A window is where growth is self-limited, the metal's share of the deposit is within 9 at.% of the film's, the precursor doesn't go on depositing with its residues, and no foreign solid is named. One is named only if it's favoured at the end of every dose (in unlimited growth, of the precursor's), among the elements and the incomplete set of compounds, nearly all binary, that were calculated. The face also has to hold over one atom a nm² of each of its foreign elements, even if only in whole ligands, so a solid may be favoured within a window too. Of several, the one that gains most for each of its atoms is named, though another may be more stable. Where the cycles swing, and no solid passes that test in all of them, one that passes it in over half of them is named. All four functionals put every checked deposition from a halide, a carbonyl or RuO4 too far uphill, by about half of its enthalpy's mean size, so a lack of growth, or etching, may be false even where they agree.", "doubt": "The precursor's carbon has no sink in the model's main runs, so any that stays shuts the face, and limits the growth by assumption. A lack of deposition by the precursor alone, or a window's upper end, is therefore no sign that it's stable. In the other limit, if its carbon can also become graphite with no barrier, which may be too easy, the precursor alone first goes on depositing at 350 °C in rev-vdW-DF2. Only bare C atoms and chains become graphite, so any other fragments can jam the face, and delay that by over 100 K. At 350 °C in optB88-vdW the cycles don't settle, but swing, and their mean is given. Such swings need the model's uniform layer, and may not be real. Whether rev-vdW-DF2 has a window rests on which adsorbates are assumed to crowd each other.", "rev-vdW-DF2": {"outcomes": {"50 to 325 °C": "no growth of Rh, with solid C favoured", "350 to 650 °C": "self-limited growth"}, "°C": [100, 150, 200, 250, 300, 350, 400], "Rh in a cycle": [0, 0, 0, 0, 0, 2.0, 2.5], "Rh from the precursor alone, with no sink for its carbon": [0.012, 0, 0, 0, 0, 0.0053, 0], "Rh from the precursor alone, if its residues can form solids, and its carbon graphite, with no barrier": [0.028, 0, 0, 0, 0, 0.2, 3.4], "C left in broken ligands by its first dose": [7.7, 14, 15, 16, 16, 16, 16], "at_325_°C_where_the_cycles_give_no_growth": {"left_on_each_nm2": {"N*": 6.4, "CCHCHC*": 3.3, "CCHCHCHC*": 0.67}, "most_limiting_step": "CCHCHCHC* → CHCHCHC* + C*, in the dose and purge of N2H4. Its barrier on the bare face is 1.68 eV. Made ten times faster both ways, it raises the growth a few cycles later from 0.072 to 2.2, the most of 41 tried that pile up no residue. Over the last 20 of 200 more cycles the mean growth is 2.2 with that haste, and 0.072 without."}}, "r²SCAN+rVV10": {"outcomes": {"50 to 350 °C": "no growth of Rh, with solid C favoured", "375 to 650 °C": "self-limited growth"}, "°C": [100, 150, 200, 250, 300, 350, 400], "Rh in a cycle": [0, 0, 0, 0, 0, 0, 2.1], "Rh from the precursor alone, with no sink for its carbon": [0, 0.01, 0, 0, 0, 0, 0], "Rh from the precursor alone, if its residues can form solids, and its carbon graphite, with no barrier": [0, 0.0099, 0.0068, 0, 0, 0.01, 3.1], "still_changing_in_the_last_cycle": "200 °C", "C left in broken ligands by its first dose": [8.4, 13, 15, 16, 16, 16, 16], "at_350_°C_where_the_cycles_give_no_growth": {"left_on_each_nm2": {"N*": 7.0, "CCHCHC*": 4.4, "CCHCHCHC*": 0.062}, "most_limiting_step": "C* + N* → CN*, in the dose and purge of N2H4. Its barrier on the bare face is 2.05 eV. Made ten times faster both ways, it raises the growth a few cycles later from 0.0037 to 0.026, the most of 38 tried that pile up no residue. Over the last 20 of 200 more cycles the mean growth is 0.026 with that haste, and 0.0037 without."}}, "optB88-vdW": {"outcomes": {"50 to 325 °C": "no growth of Rh, with solid C favoured", "350 °C": "self-limited growth, with solid C favoured", "375 to 650 °C": "self-limited growth"}, "°C": [100, 150, 200, 250, 300, 350, 400], "Rh in a cycle": [0, 0, 0, 0, 0, 0.88, 2.5], "Rh from the precursor alone, with no sink for its carbon": [0, 0, 0, 0, 0, 0.0054, 0], "Rh from the precursor alone, if its residues can form solids, and its carbon graphite, with no barrier": [0.0055, 0, 0, 0, 0, 0.11, 3.2], "where_the_layer_swings_from_cycle_to_cycle_so_that_the_last_ones'_mean_is_given": "350 °C", "C left in broken ligands by its first dose": [5.1, 13, 15, 16, 16, 16, 16], "at_325_°C_where_the_cycles_give_no_growth": {"left_on_each_nm2": {"N*": 6.5, "CCHCHC*": 3.5, "CCHCHCHC*": 0.58}, "most_limiting_step": "CCHCHCHC* → CHCHCHC* + C*, in the dose and purge of N2H4. Its barrier on the bare face is 1.69 eV. Made ten times faster both ways, it raises the growth a few cycles later from 0.029 to 2.4, the most of 42 tried that pile up no residue. Over the last 20 of 200 more cycles the mean growth is 2.3 with that haste, and 0.029 without."}}, "RPBE": {"outcomes": {"50 to 650 °C": "no growth of Rh"}, "°C": [100, 150, 200, 250, 300, 350, 400], "Rh in a cycle": [0, 0, 0, 0, 0, 0, 0], "Rh from the precursor alone, with no sink for its carbon": [0, 0, 0, 0, 0, 0, 0], "Rh from the precursor alone, if its residues can form solids, and its carbon graphite, with no barrier": [0, 0, 0, 0, 0, 0, 0], "C left in broken ligands by its first dose": [0, 0, 0, 0, 0, 0, 0], "at_400_°C_where_the_cycles_give_no_growth": {"left_on_each_nm2": {"N*": 4.6}, "most_limiting_step": "Rh(C2H4)2(Cp)* → Rh(C2H4)2* + (Cp)*, in the dose and purge of Rh(C2H4)2Cp. Its barrier on the bare face is 0.46 eV. Made ten times faster both ways, it raises the growth a few cycles later from 8.6e-05 to 0.00072, the most of 39 tried that pile up no residue. Over the last 20 of 200 more cycles the mean growth is 0.00072 with that haste, and 8.6e-05 without."}}, "rev-vdW-DF2, if every adsorbate crowds every other": {"50 to 425 °C": "no growth of Rh, with solid C favoured", "450 to 475 °C": "self-limited growth, with solid C favoured", "500 to 650 °C": "self-limited growth"}}, "one_simulated_cycle": {"about": "Cycle 3 of rev-vdW-DF2's simulation at 375 °C, on each nm². Only the largest amounts are given.", "doses": [{"dose": "Rh(C2H4)2Cp", "gases_given_off_less_taken_up": {"H2(g)": 5.8, "Rh(C2H4)2Cp(g)": -2.3, "C2H4(g)": 2.2, "HCN(g)": 1.0, "N2(g)": 0.049}, "left_after_its_purge": {"N*": 4.3, "CCHCHC*": 1.8, "CCHCHCHC*": 1.6}}, {"dose": "N2H4", "gases_given_off_less_taken_up": {"H2(g)": 1900, "N2H4(g)": -1100, "N2(g)": 800, "NHNH(g)": 300, "HCN(g)": 15, "NH3(g)": 0.64}, "left_after_its_purge": {"N*": 5.4}}]}, "simulated_window_up_to_400_°C": {"rev-vdW-DF2": "350 to 400 °C", "r²SCAN+rVV10": "375 to 400 °C", "optB88-vdW": "375 to 400 °C", "RPBE": "none", "agreement": "The functionals disagree on whether there is one.", "rev-vdW-DF2, if every adsorbate crowds every other": "none", "what the precursor's own deposition leaves of each window if its carbon can also become graphite with no barrier": {"rev-vdW-DF2": "350 °C", "r²SCAN+rVV10": "375 °C", "optB88-vdW": "none"}, "caveat": "Within rev-vdW-DF2's window, a long dose of the precursor by itself favours solid C. It might go on decomposing on that solid, which the model can't show, so a real window may end far lower.", "solids_within_a_cycle": "At 375 °C rev-vdW-DF2 favours solid C after Rh(C2H4)2Cp, by 0.81 eV an atom. The model keeps such atoms on top, for another dose to remove, so a real film may be less pure, or that solid.", "self-limited growth, without the window's other conditions": {"rev-vdW-DF2": "350 to 400 °C", "r²SCAN+rVV10": "375 to 400 °C", "optB88-vdW": "350 to 400 °C", "RPBE": "none"}}}